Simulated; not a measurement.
{"formula": "AgNiF3", "space_group": "Pnma", "property": "band gap", "method": {"name": "HSE06, without phonons or spin–orbit coupling", "program": "dft", "known_error": "In our tests on 44 magnetic insulators of 3d metals, HSE06 missed the measured gap, mostly an edge of absorption, by 0.7 eV on average, and was usually too wide."}, "notes": ["Excitations within a partly filled d shell can absorb light far below this gap.", "The remaining notes are on the crystal's structure and ground state.", "r²SCAN+U can choose the wrong magnetic order, or give one to a crystal that really has none."], "structure": {"cell": {"a": 5.564, "b": 7.849, "c": 5.566}, "sites": [["Ag", "4c", 0.0311, 0.25, 0.4935], ["Ni", "4a", 0, 0, 0], ["F", "4c", 0.4879, 0.25, 0.5759], ["F", "8d", 0.214, 0.5391, 0.7138]], "relaxed_in": "r²SCAN+U (U = 2.4 eV on Ni)", "starting_structure": "a calculated one from the Alexandria database"}, "values": {"band_gap_eV": 3.9, "gap_type": "direct", "valence_top_at": "Γ", "conduction_bottom_at": "Γ", "least_direct_gap_eV": 3.9, "sizes_of_the_largest_moments_within_atomic_spheres_μB": {"Ni": 1.75}}, "ground_state": {"method": "r²SCAN+U", "program": "dft", "energy_above_hull_meV_per_atom": 0, "band_gap_eV": 2.4, "magnetic_order": "antiferromagnetic"}, "run_times": {"this_property": ["HSE06 single point with band energies (20 atoms, 36 k-points, bands at 6 k-points, spin-polarised): 62 s on 16 vCPUs (AMD EPYC)."]}}